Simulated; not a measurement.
{"reaction": "BiH2Me → BiH + CH4", "what": "Reductive elimination of H–Me from dihydrido(methyl)bismuth, in the gas", "ligands": {"Me": "methyl"}, "about": "Each species is calculated as one uncharged molecule in vacuum, in its lowest form found, whatever its form in a real solid, liquid or vapour. Molecules are chosen to fill series, and some have never been made.", "series": ["Reductive elimination of H–Me from MH2Me, in the gas", "Reductive elimination of H–X from BiH2X, in the gas"], "method": {"program": "The DFT code, in Gaussian basis sets, with all electrons and scalar relativity (X2C).", "structures": "Shapes, conformers and spins were searched with the learned potential OrbMol-v2. The lowest few of each spin were then relaxed in PBE0-D3(BJ), which also gave the harmonic vibrations. That used x2c-TZVPPall on C and H, and the energies' basis on other atoms.", "energies": "Single points on those structures, each with a search for lower electronic states, in x2c-TZVPPall (quadruple zeta from K on) with added diffuse functions, and with no counterpoise correction. Open shells are unrestricted, and so is a singlet where that lowers it. Each species has the spin that is lowest in ωB97M-V, which is the main method. ωB97M(2) is a double hybrid.", "CCSD(T)": "On restricted Hartree–Fock orbitals, in x2c-TZVPPall, plus MP2's change on going to x2c-QZVPPall with added diffuse functions. Hf to Hg instead have cc-pwCVTZ-PP and cc-pwCVQZ-PP, with core potentials. The valence is correlated, with any shells just under it, and the rest is frozen. It isn't extrapolated to a complete basis.", "thermal_terms": "An ideal gas at 1 bar, of rigid rotors with PBE0-D3(BJ)'s unscaled harmonic vibrations. The entropy of modes under about 100 cm⁻¹ is damped by Grimme's formula. Only one conformer counts, so entropies and free energies of floppy molecules are rough. All the methods share these terms, and the spin–orbit shift.", "charges_and_bond_orders": "Intrinsic charges and spin populations come from the DFT code's own form of intrinsic atomic orbitals, and bond orders are Wiberg–Mayer indices in similar orbitals.", "spin_orbit_coupling": "Its shift is that of self-consistent two-component PBE0, in a triple-zeta basis with spin–orbit core potentials on heavy atoms. A light degenerate radical has its first-order lowering instead, and a free F, Cl or Br atom has its hydride's shift plus that lowering (an atom's from the DFT code's built-in PBE atom)."}, "check_against_measurements": "This reaction counts as unchecked, as the check had too few cases like it. On 16 measured enthalpies of reductive elimination (of H2, CH4, SiH4 or a halogen, mostly from groups 13 and 14), ωB97M-V is off by a mean of 11 kJ/mol (3.7%), and passes the marks that were set beforehand.", "check_of_the_search": "Of 139 random reactions that were searched again, with 2.5 times the effort and other random starts, 0 of 263 species and 2 of 32 saddles came out over 4 kJ/mol lower. The largest fall in a barrier was 41 kJ/mol (13%). The reaction enthalpies moved by a mean of 0.1 kJ/mol (0.04%). That leaves out 1 whose repeat hadn't ended.", "doubts": ["BiH has a degenerate ground state, whose spin–orbit lowering (about 30 kJ/mol to first order) is treated only roughly, and may be missed in part or wholly. Every method shares that error."], "products_less_reactants": {"enthalpy_at_298_K_kJ_per_mol": {"ωB97M-V": -30.4, "PBE0-D3(BJ)": -23.9, "r²SCAN-D4": -31.8, "ωB97M(2)": -28.1, "CCSD(T)": -29.0}, "agreement": "The 5 values agree on its sign. They span 8 kJ/mol, or 26% of ωB97M-V's.", "its_parts_kJ_per_mol": {"ωB97M-V electronic energy": 7.5, "spin–orbit shift": -43.8, "PBE0-D3(BJ) zero-point energy": 1.4, "heating to 298 K": 4.5}, "PBE0-D3(BJ)_entropy_at_298_K_J_per_mol_K": 107, "ωB97M-V_Gibbs_energy_at_1_bar_kJ_per_mol": {"298 K": -62, "500 K": -84, "700 K": -104}, "D3(BJ)_dispersion's_part_of_PBE0's_value_kJ_per_mol": 6.2}, "barrier": {"path": "One step, in the reactant's spin, in which a hydrogen moves from the centre to the ligand, which leaves. No other mechanism was searched, and one may be faster. No saddle in the product's spin was searched, nor the crossing to it, so the real rate may be higher or lower by powers of ten.", "search": "It's the lowest found in 16 tries with the learned potential OrbMol-v2, refined in PBE0-D3(BJ). It was followed downhill to both sides in PBE0-D3(BJ) too.", "check_against_measurements": "This reaction counts as unchecked, as the check had too few cases like it. A check on 9 measured activation energies (of β-hydride elimination from alkyls of B, Al and Ga, and of the decay of SiH4, Si2H6 and GeH4) missed its marks, as only 5 gave a saddle in PBE0. With ωB97M-V added for such saddles, 9 of the same cases give one, and ωB97M-V is off by a mean of 10 kJ/mol (6.3%), and most on Si2H6, whose saddle lies under its products. Its changes between like molecules are 83% off, and too few are clear for a verdict.", "notes": ["The saddle is a singlet, and leads to products of that spin or to their complex. Reaching the triplet product needs a change of spin, and a saddle in that spin may lie lower."], "from_the_separate_reactants_to_the_saddle_without_tunnelling": {"enthalpy_at_298_K_kJ_per_mol": {"ωB97M-V": 151.7, "PBE0-D3(BJ)": 146.2, "r²SCAN-D4": 144.7, "ωB97M(2)": 151.8, "CCSD(T)": 149.7}, "agreement": "The 5 values agree on its sign. They span 7 kJ/mol, or 5% of ωB97M-V's.", "its_parts_kJ_per_mol": {"ωB97M-V electronic energy": 167.6, "spin–orbit shift": -11.9, "PBE0-D3(BJ) zero-point energy": -3.7, "heating to 298 K": -0.2}, "PBE0-D3(BJ)_entropy_at_298_K_J_per_mol_K": 5, "ωB97M-V_Gibbs_energy_at_1_bar_kJ_per_mol": {"298 K": 150, "500 K": 149, "700 K": 149}, "D3(BJ)_dispersion's_part_of_PBE0's_value_kJ_per_mol": -0.1}, "saddle_in_PBE0-D3(BJ)": {"imaginary_wavenumber_cm⁻¹": 1260, "breaking": [{"bond": "Bi–H", "length_Å": 1.827, "order": 0.68}, {"bond": "Bi–C", "length_Å": 2.501, "order": 0.73}], "forming": [{"bond": "C–H", "length_Å": 1.544, "order": 0.31}], "moving_hydrogen's_intrinsic_charge_e": 0.08, "centre's_intrinsic_charge_e": 0.1, "atoms_Å": "Bi 0.000 0.000 0.000; H -0.170 -1.474 0.999; H 1.432 0.453 1.040; C 2.483 -0.256 0.158; H 3.072 -0.036 1.048; H 2.553 -1.314 -0.069; H 2.809 0.367 -0.670"}}, "rates": {"method": "Transition-state theory for this one path, with no tunnelling or recrossing. It's capped where the step or its reverse would outrun the collisions of hard spheres 5 Å across. No saddle in the product's spin was searched, nor the crossing to it, so the real rate may be higher or lower by powers of ten. It's the forward rate alone, in the high-pressure limit, so a small molecule at a reactor's pressure can be far slower, and a surface far faster. The rates aren't checked against measurements, and an error of 10 kJ/mol changes one 8-fold at 300 °C. The methods share their entropies, whose error can be tenfold too, and isn't in the spread.", "200 °C": {"log10_of_the_rate_per_s": {"ωB97M-V": -3.5, "PBE0-D3(BJ)": -2.9, "r²SCAN-D4": -2.7, "ωB97M(2)": -3.5, "CCSD(T)": -3.3}, "spread_across_methods_in_powers_of_ten": 0.8, "in_ωB97M-V": {"set_by": "the saddle", "ΔH_kJ_per_mol": 151, "log10_of_the_prefactor_of_exp(−ΔH/RT)_per_s": 13.2}}, "300 °C": {"log10_of_the_rate_per_s": {"ωB97M-V": -0.5, "PBE0-D3(BJ)": 0.0, "r²SCAN-D4": 0.1, "ωB97M(2)": -0.5, "CCSD(T)": -0.3}, "spread_across_methods_in_powers_of_ten": 0.6, "in_ωB97M-V": {"set_by": "the saddle", "ΔH_kJ_per_mol": 150, "log10_of_the_prefactor_of_exp(−ΔH/RT)_per_s": 13.2}}, "400 °C": {"log10_of_the_rate_per_s": {"ωB97M-V": 1.6, "PBE0-D3(BJ)": 2.0, "r²SCAN-D4": 2.1, "ωB97M(2)": 1.6, "CCSD(T)": 1.8}, "spread_across_methods_in_powers_of_ten": 0.6, "in_ωB97M-V": {"set_by": "the saddle", "ΔH_kJ_per_mol": 150, "log10_of_the_prefactor_of_exp(−ΔH/RT)_per_s": 13.2}}}, "species": [{"species": "BiH2Me", "name": "dihydrido(methyl)bismuth", "formula": "CH5Bi", "spin": "singlet", "starts_relaxed": {"by the learned potential": 24, "by DFT, until clearly higher": 3}, "in_PBE0-D3(BJ)": {"bonds_to_the_centre": [{"ligand": "H", "count": 2, "distances_Å": {"Bi–H": 1.789}, "bond_order": 0.98, "relaxed_force_constant_N_per_m": 195, "ligand's_intrinsic_charge_e": -0.11}, {"ligand": "Me", "count": 1, "distances_Å": {"Bi–C": 2.255}, "bond_order": 0.98, "relaxed_force_constant_N_per_m": 180, "ligand's_intrinsic_charge_e": -0.21}], "angles_degrees": {"C–Bi–H": [93], "H–Bi–H": [90]}, "centre's_charge_e": {"intrinsic": 0.43, "Bader": 0.87}, "dipole_moment_D": 0.93, "highest_filled_level_eV": -7.19, "orbital_gap_eV": 6.6, "zero_point_energy_kJ_per_mol": 126.9, "entropy_at_298_K_J_per_mol_K": 294, "strongest_harmonic_infrared_bands_[cm⁻¹,km/mol]": [[474, 28], [767, 21], [799, 30], [1815, 519], [3075, 13]], "atoms_Å": "Bi 0.000 0.000 0.000; H -0.263 -1.238 1.265; H 0.143 1.267 1.255; C 2.225 -0.360 -0.050; H 2.618 -0.421 0.961; H 2.409 -1.292 -0.581; H 2.693 0.464 -0.586"}}, {"species": "BiH", "name": "bismuth monohydride", "formula": "HBi", "spin": "triplet", "⟨S²⟩_in_ωB97M-V": 2.005, "spins_tried": ["singlet", "triplet"], "starts_relaxed": {"by the learned potential": 18, "by DFT, until clearly higher": 2}, "in_PBE0-D3(BJ)": {"bonds_to_the_centre": [{"ligand": "H", "count": 1, "distances_Å": {"Bi–H": 1.792}, "bond_order": 0.99, "relaxed_force_constant_N_per_m": 194, "ligand's_intrinsic_charge_e": -0.09}], "centre's_charge_e": {"intrinsic": 0.09, "Bader": 0.29}, "centre's_intrinsic_spin_population": 2.06, "dipole_moment_D": 0.66, "highest_filled_level_eV": -6.15, "orbital_gap_eV": 3.42, "zero_point_energy_kJ_per_mol": 10.8, "entropy_at_298_K_J_per_mol_K": 214, "strongest_harmonic_infrared_bands_[cm⁻¹,km/mol]": [[1811, 232]], "atoms_Å": "Bi 0.000 0.000 0.000; H -0.210 0.771 1.604"}}, {"species": "CH4", "name": "methane", "formula": "CH4", "smiles": "C", "spin": "singlet"}], "run_times": ["search over shapes, conformers and spins, with the learned potential OrbMol-v2, 3 runs (2 to 7 atoms): 14 to 47 s each on 4 vCPUs (AMD EPYC).", "PBE0-D3(BJ) relaxations and vibrations, in the DFT code, 3 runs (2 to 7 atoms): 7 to 188 s each on 4 vCPUs (AMD EPYC).", "single points in four functionals, with PBE0's charges and bond orders, in the DFT code, 4 runs (2 to 7 atoms): 14 to 87 s each on 4 vCPUs (AMD EPYC).", "PBE0 single points without and with spin–orbit coupling, in the DFT code, 4 runs (2 to 7 atoms): 3 to 9 s each on 4 vCPUs (AMD EPYC).", "CCSD(T) in a triple-zeta basis, and MP2 in a quadruple-zeta one, in the DFT code, 2 runs (7 atoms): 16 to 18 s each on 8 vCPUs (AMD EPYC).", "CCSD(T) in a triple-zeta basis, and MP2 in a quadruple-zeta one, in the DFT code, 2 runs (2 to 5 atoms): 5 to 8 s each on 4 vCPUs (AMD EPYC).", "search for the saddle point, with the learned potential OrbMol-v2 (7 atoms): 71 s on 4 vCPUs (AMD EPYC).", "PBE0-D3(BJ) saddle search and vibrations, in the DFT code (7 atoms): 202 s on 4 vCPUs (AMD EPYC)."]}